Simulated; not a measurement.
{"formula": "Ca2Pt5Ga4", "space_group": "Fmmm", "property": "electric field gradients and quadrupole couplings", "method": {"name": "r²SCAN", "program": "dft", "known_error": "These runs use's own PAW data, which differ from the ground state's."}, "notes": ["The gradients are for atoms at rest. Vzz is the tensor's principal value of largest size. A coupling is the size of eQVzz/h, for the isotope's tabulated quadrupole moment Q (Stone, IAEA, INDC(NDS)-0833, 2021). A site's number counts its element's sites in the structure's order.", "Spin–orbit coupling is left out, which can move the gradients at and beside Pt. In our tests it moved some heavy elements' by next to nothing, and Bi's in Bi₂Se₃ by over half."], "caution": "Some of these results are doubtful; see the notes after them.", "values": {"sites": {"Ca": {"Vzz_1e21_V_per_m2": -1.11, "asymmetry": 0.96, "isotope": "43Ca", "quadrupole_coupling_size_MHz": 1.09, "highest_NQR_line_MHz": 0.211}, "Pt1": {"Vzz_1e21_V_per_m2": 6.46, "asymmetry": 0.94, "Vzz_axis": "along c"}, "Pt2": {"Vzz_1e21_V_per_m2": 17.4, "asymmetry": 0.84, "Vzz_axis": "along c"}, "Pt3": {"Vzz_1e21_V_per_m2": 22.6, "asymmetry": 0.64, "Vzz_axis": "along b"}, "Ga": {"Vzz_1e21_V_per_m2": -9.72, "asymmetry": 0.62, "isotope": "69Ga", "quadrupole_coupling_size_MHz": 40.2, "highest_NQR_line_MHz": 21.3}}}, "structure": {"cell": {"a": 5.631, "b": 9.569, "c": 15.367}, "sites": [["Ca", "8i", 0, 0, 0.378], ["Pt", "4a", 0, 0, 0], ["Pt", "8e", 0.25, 0.25, 0], ["Pt", "8f", 0.25, 0.25, 0.25], ["Ga", "16m", 0, 0.1605, 0.1292]], "relaxed_in": "r²SCAN", "starting_structure": "a calculated one from the Alexandria database"}, "ground_state": {"method": "r²SCAN", "program": "dft", "energy_above_hull_meV_per_atom": 38, "magnetic_order": "none"}, "notes_on_the_results": {"notes": ["At Pt1, a coarser mesh of k-points changes the gradient by 5%.", "By Löwdin's projections in the DFT code, Pt1's d orbitals hold 8.98 electrons, and dxy + dx²−y² − (dxz + dyz)/2 − dz² is +0.06, with z along the axis of Vzz; Pt2's d orbitals hold 9.04 electrons, and dxy + dx²−y² − (dxz + dyz)/2 − dz² is −0.02, with z along the axis of Vzz; Pt3's d orbitals hold 9.05 electrons, and dxy + dx²−y² − (dxz + dyz)/2 − dz² is −0.20, with z along the axis of Vzz. These counts move charge from anions to cations, so they compare only between sites with like neighbours, and to about 0.03 electron. A positive imbalance makes Vzz more positive, but uneven p orbitals, which aren't counted, often outweigh it.", "The gradient at Pt1, Pt2 and Pt3 is what is left of large parts that cancel.", "At Ca and Ga, a coarser mesh of k-points may change the gradient by up to a quarter, or by 0.04 × 10²¹ V/m² where it is small.", "We haven't compared a gradient at Pt1, Pt2 and Pt3 with measurement, so the known error doesn't cover it.", "Where the asymmetry is near 1, Vzz's sign and axis say little."]}, "run_times": {"this_property": ["r²SCAN single point with electric field gradients (11 atoms, 980 k-points): 54 s on 4 vCPUs (Intel Xeon).", "r²SCAN single point with electric field gradients on a coarser k-mesh as a check (11 atoms, 448 k-points): 64 s on 4 vCPUs (Intel Xeon).", "r²SCAN single point (11 atoms, 448 k-points): 49 s on 4 vCPUs (AMD EPYC).", "Together these used 11 vCPU-minutes."]}}